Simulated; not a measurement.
{"formula": "ScZr2Ti3N6", "space_group": "C2/m", "property": "electric field gradients and quadrupole couplings", "method": {"name": "r²SCAN", "program": "dft", "known_error": "In our tests on 74 crystals, 83 quadrupole couplings of various elements lay typically 10% from the measured ones, and within 25% four times in five, though small ones can be far off."}, "notes": ["The gradients are for atoms at rest. Vzz is the tensor's principal value of largest size. A coupling is the size of eQVzz/h, for the isotope's tabulated quadrupole moment Q (Stone, IAEA, INDC(NDS)-0833, 2021). A site's number counts its element's sites in the structure's order."], "values": {"sites": {"Sc": {"Vzz_1e21_V_per_m2": -0.38, "asymmetry": 0.37, "Vzz_axis": "at 38° to its shortest bond (to N)", "isotope": "45Sc", "quadrupole_coupling_size_MHz": 2.02, "highest_NQR_line_MHz": 0.426}, "Zr": {"Vzz_1e21_V_per_m2": -0.82, "asymmetry": 0.64, "isotope": "91Zr", "quadrupole_coupling_size_MHz": 3.51, "highest_NQR_line_MHz": 0.986}, "Ti1": {"Vzz_1e21_V_per_m2": -0.83, "asymmetry": 0.57, "isotope": "49Ti", "quadrupole_coupling_size_MHz": 4.94, "highest_NQR_line_MHz": 1.02}, "Ti2": {"Vzz_1e21_V_per_m2": 0.35, "asymmetry": 0.09, "isotope": "49Ti", "quadrupole_coupling_size_MHz": 2.06, "highest_NQR_line_MHz": 0.442}, "N1": {"Vzz_1e21_V_per_m2": 0.18, "asymmetry": 0.36, "isotope": "14N", "quadrupole_coupling_size_MHz": 0.087, "highest_NQR_line_MHz": 0.073}, "N2": {"Vzz_1e21_V_per_m2": 0.23, "asymmetry": 0.35, "isotope": "14N", "quadrupole_coupling_size_MHz": 0.115, "highest_NQR_line_MHz": 0.096}, "N3": {"Vzz_1e21_V_per_m2": -0.51, "asymmetry": 0.26, "isotope": "14N", "quadrupole_coupling_size_MHz": 0.252, "highest_NQR_line_MHz": 0.205}}}, "structure": {"cell": {"a": 13.539, "b": 3.112, "c": 6.218, "beta": 103.12}, "sites": [["Sc", "2a", 0, 0, 0], ["Zr", "4i", 0.3345, 0, 0.6682], ["Ti", "2c", 0, 0, 0.5], ["Ti", "4i", 0.3355, 0, 0.1686], ["N", "4i", 0.1628, 0, 0.5925], ["N", "4i", 0.1688, 0, 0.0731], ["N", "4i", 0.4968, 0, 0.2553]], "relaxed_in": "r²SCAN", "starting_structure": "a calculated one from the Alexandria database"}, "ground_state": {"method": "r²SCAN", "program": "dft", "energy_above_hull_meV_per_atom": 48, "magnetic_order": "none"}, "notes_on_the_results": {"notes": ["At Zr, Ti1, Ti2, N1, N2 and N3, a coarser mesh of k-points may change the gradient by up to a quarter, or by 0.04 × 10²¹ V/m² where it is small."]}, "run_times": {"this_property": ["r²SCAN single point with electric field gradients, 2 runs (12 atoms): 14 s (756 k-points) and 18 s (1,440 k-points) on 16 vCPUs (AMD EPYC)."]}}